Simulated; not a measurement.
{"formula": "Na4LiOsO6", "space_group": "C2/m", "property": "magnetic ordering temperature, exchange couplings and magnons", "method": {"name": "r²SCAN fit to collinear orders' energies, with a classical Monte Carlo", "program": "The DFT code and UppASD 6.0.2", "known_error": "On insulators in our tests, it came within a quarter of the measured ordering temperature for 8 of 17, and was mostly too high."}, "notes": ["The couplings are from the energies of collinear orders, with the relaxed crystal held. 10 runs were made, in cells of up to 24 atoms. The k-meshes have 60 to 90 points.", "They are fitted to E = −Σ J e·e over pairs of unit vectors, so a positive J favours parallel spins. There are 5 couplings, out to 7.0 Å, which take in those of longer bonds. They have as many terms as there are energies, so nothing tests the fit.", "The magnons are from linear spin-wave theory without anisotropy.", "The Curie–Weiss temperature is much rougher than an ordering temperature, and can have the wrong sign where couplings compete.", "A coupling's neighbours are the number of such pairs that an atom of its first site has, on average.", "With the same couplings, quantum spins S would have mean-field and Curie–Weiss temperatures (S + 1)/S times as large as these classical ones.", "The values leave out spin–orbit coupling.", "The remaining notes are on the crystal's structure and ground state.", "The magnetic orders were compared without spin–orbit coupling, which is strong on Os, and can change which is lowest.", "r²SCAN can choose the wrong magnetic order, or give one to a crystal that really has none."], "caution": "The crystal's structure or ground state is in some doubt; see the notes after the results.", "structure": {"cell": {"a": 5.603, "b": 9.629, "c": 5.528, "beta": 114.81}, "sites": [["Na", "4g", 0, 0.3201, 0], ["Na", "4h", 0, 0.1689, 0.5], ["Li", "2a", 0, 0, 0], ["Os", "2d", 0, 0.5, 0.5], ["O", "4i", 0.3072, 0, 0.6993], ["O", "8j", 0.2318, 0.362, 0.7339]], "relaxed_in": "r²SCAN", "starting_structure": "a calculated one, made by putting other elements into a structure from the Materials Project or the Crystallography Open Database and relaxing it with the learned potential PET-OMat"}, "values": {"neel_temperature_K": 36, "mean_field_temperature_K": 50, "curie_weiss_temperature_K": 17, "model_keeps_the_order": true, "magnon_bandwidth_meV": 42, "fastest_magnon_speed_km_per_s": 8.8, "slowest_magnon_speed_km_per_s": 4.0, "mean_spins_with_what_they_induce_μB": {"Os": 1.0}, "chief_couplings": [{"pair": "Os–Os", "distance_Å": 5.53, "neighbours": 2, "spins": "opposed", "J_meV": 0.04}, {"pair": "Os–Os", "distance_Å": 5.57, "neighbours": 4, "spins": "parallel", "J_meV": 2.1}, {"pair": "Os–Os", "distance_Å": 5.6, "neighbours": 2, "spins": "parallel", "J_meV": 0.14}, {"pair": "Os–Os", "distance_Å": 6.0, "neighbours": 2, "spins": "opposed", "J_meV": -2.28}, {"pair": "Os–Os", "distance_Å": 6.97, "neighbours": 4, "spins": "opposed", "J_meV": 0.03}]}, "ground_state": {"method": "r²SCAN", "program": "dft", "energy_above_hull_meV_per_atom": 7, "magnetic_order": "antiferromagnetic"}, "notes_on_the_results": {"notes": ["All of one atom's couplings add up to: Os +13.0 meV. In such a sum each counts as positive where it favours this order. In the model, parallel spins lie 4.4 meV per spin above this order, with the structure held.", "In the model this order is stable against every small turn, so no spiral, canting or other order lies lower.", "The remaining notes are on the crystal's structure and ground state.", "Without a U, the gap in r²SCAN of a compound with moments on an open d shell can be several times too narrow."]}, "run_times": {"this_property": ["r²SCAN single point, 10 runs (24 atoms, spin-polarised): from 6 s (75 k-points) to 21 s (90 k-points) on 16 vCPUs, summing to 1.9 min.", "UppASD, classical Heisenberg Monte Carlo temperature scan with the model's ground state and spin waves (2 spins and 14 couplings per cell, supercells of some thousands of spins): 21 s on 16 vCPUs (AMD EPYC).", "Together these used 37 vCPU-minutes."]}}